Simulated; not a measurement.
{"film": "WSi2", "face": "tetragonal WSi₂(112)", "precursor": "WF6", "co_reactants": ["SiH4", "H2"], "about": "A calculated cycle of thermal atomic layer deposition (ALD), in growth on one face of the film itself, so it says nothing of nucleation on another material. Its values are calculated, and use a measurement only where they say so. The precursor and the process may never have been tried, and volatility wasn't calculated. * marks an adsorbed species, (g) a gas and (s) a solid. Formulas show which atoms are joined, and no multiple bonds.", "caveat": "In rev-vdW-DF2's tests of this slab with Cl, CO and an adatom, a finer k-mesh than the energies' moved an energy of adsorption by up to 0.005 eV (0.3%), a wider cell (where the site was the same) by 0.04 eV (2.4%), and more held layers by 0.09 eV (5.5%), where the percentages are of those energies' mean size. Its outer atoms shift off their symmetric places, in patterns that lie within 0.02 eV a cell of one another. The film is taken to be this form of the crystal, though it may grow in another, or be amorphous.", "series": ["Thermal ALD on tetragonal WSi₂(112) with SiH4 and then H2, in which the metal's precursor changes", "Thermal ALD on tetragonal WSi₂(112) from WF6, in which the co-reactant changes", "Thermal ALD from WF6 and SiH4 and then H2, in which the film or its face changes"], "conditions": "WF6 at 10 Pa for 2 s, then SiH4 at 100 Pa for 10 s, then H2 at 100 Pa for 10 s, each followed by 5 s in vacuum.", "method": {"slab": "The slab was cut from the crystal at rev-vdW-DF2's lattice (a = 3.226, c = 7.858 Å), and is 8.4 Å thick, with its lowest 57% of atoms held and Si outermost. In rev-vdW-DF2 it had the lowest surface energy of 19 endings of 9 low-index faces that aren't polar, each in its smallest cell, at chemical potentials midway between those of the film's equilibria with its two neighbouring solids.", "dft": "Plane-wave PAW DFT in our DFT code. Each adsorbed fragment and each step was calculated alone on a slab about 11 to 14 Å wide. Learned potentials proposed poses and paths, and rev-vdW-DF2 gave the structures and the adsorbates' harmonic vibrations. r²SCAN+rVV10, optB88-vdW and RPBE are single points on those. optB88-vdW is close kin to rev-vdW-DF2, so their agreement shows little. RPBE has no dispersion, and can leave a molecule unbound on those structures, which acts as a false barrier to its landing, so its kinetics means little for bulky precursors.", "network": "The steps were listed by rule: the loss of each ligand, the scissions of small fragments, chosen transfers of H and of ligands, and the ways to volatile products. A step outside that list may be faster. A metal complex or silane that any of our cycles doses is taken only in the pose in which it lands, even where a step makes it on the face. Some have a form that is lower by 0.2 to about 2 eV, so such a step can be far too slow.", "rates": "Harmonic transition-state theory, on the adsorbates' own modes less a saddle's lowest, with those under 50 cm⁻¹ raised to that, and ideal gases with their full entropy. There's no tunnelling, and equivalent paths count once. Diffusion and a molecule's landing in its adsorbed state are assumed to have no barrier. An atom joins or leaves a solid, with no barrier, as a bare adatom. On a flat face a lone one usually lies well above the solid, so the last ligand may leave more easily at a real step or island. A metal atom can also do so with one of the face's O, as at a kink, and in a further run with one halogen. Either can give etching, which may or may not be real. Where DFT's layers of a compound film's own elements, or of Al or Zn, gather into islands, atoms also pass straight between those and the solids, which can speed etching as well as growth, though a step's values are a lone adatom's. Other atoms first have to leave theirs.", "simulation": "Our own mean-field rate equations, with 15 sites a nm² and nothing fitted to measurements, ran from the clean face for up to 100 cycles. Residues can go on building up for thousands, so even a growth that isn't marked as still changing may later fall, or stop. By-products never return, one with a metal, Si or B but no C or H leaves no faster than its vapour pressure in that functional allows (where it isn't also a reactant, and the calculated solids and 100 Pa of O2 can make it up; RPBE's is often many powers of ten above the others', and can give false etching), and the face keeps its structure. In a cycle, residues stay on top and block the face, and a solid that their chemical potentials favour is only noted. The precursor was also run by itself, on the steps that all its cycles on this face share, and once more with its metal's carbides, nitrides, oxides and phosphides free to grow and one atomic layer of the film within reach. Any carbon of its own can also become graphite, with no barrier, in a third such run, and in no other. In those three its own O, and its N except on a nitride, are crowded as its other fragments are. No other solid has a surface of its own, so the model can miss the growth of an oxide that ends a real window. The cycles ended sooner only where they repeated exactly, or were very slow to integrate. Any others are marked as still changing if their deposit varied by over 5% plus 0.005 atoms a nm² in the last 30, unless they swing. A swing's mean can depend on the time steps. The metal and each calculated compound of the film's two elements can grow, with no barrier to nucleation or to mixing, though a bare metal atom reaches a compound only through its pure solid, and one atomic layer of the earlier film can react in each cycle, or in the whole of a reactant's run by itself. Many windows rest on that depth. Si or B that nothing takes up stays adsorbed, so its dose limits itself by assumption. Bare foreign adatoms that are under 1e-20 a site name no solid, unless the face also holds islands of them, or bare carbon chains.", "crowding": "A fragment's binding weakens as in DFT's layers of it, or of one with the same two or more atoms other than H, and steeply beyond the densest, which a small cell can make too sharp for a large ligand. Any other, and NH3, is raised by the layer's spreading pressure times its van der Waals footprint, and if it's volatile by at most its binding. Any attraction in DFT's layers is left out, unless single atoms gather into islands. A gas with a calculated vapour pressure counts as volatile above 1e-4 Pa, a sharp switch that can itself start or stop the growth. Only this cycle's own layers lend their curves, so another cycle on this face may crowd the same fragment differently. A molecule that may lie on top of the layer takes almost no room, so one that evaporates slowly can pile up past a layer. A metal complex's saddle is raised as its reactants are, and any other by the mean of its two sides. There are no hydrogen bonds between unlike species, so NH3 and H2O are hindered too much. In 5678 of our rev-vdW-DF2 calculations of a fragment or a saddle in a layer of another, made after this rule was chosen, the mean rise was 0.52 eV, and 0.80 eV by this rule, whose mean error was 0.50 eV (77% of the rises' mean size). 40% of those layers were of O, CO, Cl or F, and 75% on pure metals. A full layer can jam, since a step's products need their whole size in it, which can give a false lack of growth. Growth can be very sensitive to those sizes: making one residue 7% smaller cut one cycle's a hundredfold, and giving fragments that differ only in H their own sizes, in place of one, moved some onsets by over 200 K, in several functionals alike. The model also assumes that H crowds only H, that bare metal atoms crowd only each other, that a co-reactant's own O, N, halogen, Si, B, Al or Zn species crowd only each other (but for O beside a halide or oxide precursor), and that all the rest crowd each other. In DFT's layers those groups do crowd each other. The assumption stands in for a real layer's defects and for reactions on top of it, so the groups' amounts can add up to more than a real face holds. One further run has a single group."}, "checks_against_measurements": ["This model missed our pass mark against published processes (70% of each outcome right, and temperatures within 50 K, better than guessing their median and 75% in order). So did an earlier version, whose cases guided its changes. It ran at its own doses, on flat faces, and is fitted to no case, but wasn't built blind to any. Growth counted, self-limited or not, at any temperature that the paper tried, unless one foreign solid stayed favoured. The figures are rev-vdW-DF2's. Its new cases are too few for a pass. Of 6 processes that grew the metal, it grew it in 3, but all of those are just old cases with one more dose. In 6 that grew an oxide or a nitride, it grew no metal, but nothing else either. For 7 precursors, its temperatures of decomposition were a mean 219 K from the published ones (42% of the absolute temperature; +162 K with its sign), or 120 K (23%; +40 K) if their carbon can become graphite, against 85 K for guessing their median. Many of the published ones are only upper bounds, and one is disputed. On the old cases, which are no test of the changes, it grew the metal in 19 of the 24 that did (RPBE in 4, and rev-vdW-DF2 in 2 if every adsorbate crowds every other), and wrongly in 3 of the 11 that didn't. It was off by 78 K (16%; +58 K) in 18 lowest reported temperatures of growth, against 47 K for guessing, and by 267 K (50%; +255 K) in 8 of decomposition, or 126 K (24%; +37 K) with graphite, against 86 K. Temperatures outside 50 to 650 °C count as those ends, and without graphite 9 of the 15 precursors didn't decompose below 650 °C. Most of the processes that grew the metal burn the ligands of Ru, Rh or Ir, and none confirms the model's growth from a chloride, or of a silicide or an aluminide.", "Every one was too far uphill in every method, so the methods' spread doesn't show this error. VASP repeated three of them in all but RPBE, and was a further 0.05 to 0.36 eV uphill (2% to 13% of the error). In rev-vdW-DF2, 93 differences between them of over 0.3 eV (5.1 on average) were 15% off, and 95% had the right sign. So rev-vdW-DF2 missed our pass mark (0.5 eV and 15%). For 3 that burn two precursors' ligands, the mean absolute error was 5.53 eV (8.9% of the mean size) in rev-vdW-DF2, 4.46 (7.1%) in r²SCAN+rVV10, 5.67 (9.1%) in optB88-vdW and 4.88 (7.8%) in RPBE. So rev-vdW-DF2 missed our pass mark (the same).", "Against 15 barriers of small molecules on Ru, Rh, Ir and NiAl, derived from measurements (three are those of functionals that match molecular beams, one of them RPBE), the mean absolute error was 0.41 eV (46% of the mean size) in rev-vdW-DF2, 0.50 (55%) in r²SCAN+rVV10, 0.35 (39%) in optB88-vdW and 0.16 (18%) in RPBE. On average rev-vdW-DF2 put the 7 from the gas 0.56 eV (77%) too low, the 5 splittings on the surface 0.29 eV (31%) too low and the 3 recombinations 0.28 eV (22%) too high. In rev-vdW-DF2, 29 differences between them of over 0.2 eV (0.87 on average) were 58% off, and 86% had the right sign. So rev-vdW-DF2 missed our pass mark (0.2 eV and 25%, with differences under 50% off and 85% right in sign). RPBE met it. Trends between faces are barely tested. No measured case had a halogen, a precursor or a large ligand, or was on Mo or a silicide.", "Against 9 binding energies of H, O and small molecules on Ru, Rh and Ir, derived from measurements, the mean absolute error was 0.33 eV (29% of the mean size) in rev-vdW-DF2, 0.49 (43%) in r²SCAN+rVV10, 0.33 (29%) in optB88-vdW and 0.29 (25%) in RPBE. In rev-vdW-DF2, all of them were too strong. RPBE's error is mostly that of NH₃ and two alkanes, which it binds too weakly or not at all. In rev-vdW-DF2, 7 differences between them of over 0.2 eV (0.61 on average) were 25% off, and 100% had the right sign. So rev-vdW-DF2 missed our pass mark (0.2 eV and 25%, with differences under 50% off and 85% right in sign). Trends between faces are barely tested. No measured case had a halogen, a precursor or a large ligand, or was on Mo or a compound."], "this_network": {"fragments": 27, "steps": {"with a saddle": 31, "with no saddle on their lowest proposed path": 3, "with an estimated top": 2, "dropped, since a fragment of theirs falls apart by itself": 1}, "layers": 7}, "how_steps_are_given": "Each functional's list is the reaction energy and the barrier (electronic, in eV), and log10 of the rate constant per second at 200, 300 and 400 °C. All are for the bare face, and count from reactants that lie apart, so crowding changes them. A rate is the constant times each reactant's coverage, and a landing's is for one site at its dose's pressure. The bonds and the prefactor are rev-vdW-DF2's, and the prefactor goes with the electronic barrier at 300 °C. The lists of fastest steps rank only scissions, chosen transfers and desorption, and not additions or most other reverse steps, which may be faster.", "cycle": {"simulation": "rev-vdW-DF2's at 375 °C", "outcome": "self-limited growth; a dose converts or removes nearly all of the main solid within reach, so the amounts may depend on that assumed depth", "its last cycle's balance for each W atom, to two figures, without traces but with side reactions, which an endless supply of gas can make huge": "WF6(g) + 4.1 SiH4(g) → WSi2(s) + 0.83 SiF4(g) + 0.089 SiHF3(g) + 1.2 SiF2(g) + 8.2 H2(g)", "route": "One closed route along that cycle's net flows, for one unit of WSi2. Others run beside it, so its net reaction needn't be the balance. On balance this route takes up no H2.", "net": {"reaction": "WF6(g) + 7/2 SiH4(g) → WSi2(s) + 3/2 SiF4(g) + 7 H2(g)", "electronic energy, and free energy at 200, 300 and 400 °C with each gas at 1 bar, in eV": {"rev-vdW-DF2": [-6.32, -8.39, -8.78, -9.19], "r²SCAN+rVV10": [-6.73, -8.79, -9.18, -9.59], "optB88-vdW": [-5.73, -7.8, -8.19, -8.59], "RPBE": [-5.39, -7.46, -7.85, -8.25]}, "agreement": "The functionals agree on the sign at 300 °C, where they differ by up to 1.33 eV, or 16% of its mean size.", "by_other_methods": {"about": "Enthalpy at 298 K, partly from measurement. The gases and the solid's free atoms are in each method, in Gaussians, with rev-vdW-DF2's vibrations. The atoms condense by their elements' measured enthalpies of sublimation (CRC Handbook, 2000), and a compound forms from its elements in rev-vdW-DF2. It has no spin–orbit coupling, whose lowering of a heavy atom would put deposition further downhill. No rate or simulation uses it. Against the tabulated enthalpies of 12 reductions of gaseous halides and oxides by H₂, the mean absolute error was 0.46 eV (20% of the mean size) in ωB97M-V, 0.55 (23%) in ωB97M(2) and 0.35 (15%) in CCSD(T). So ωB97M-V missed our pass mark (0.5 eV and 15%). On the 26 reactions by which the slabs' methods were checked, the mean absolute error was 0.72 eV (21% of the mean size) in ωB97M-V, 0.85 (25%) in ωB97M(2) and 0.32 (9.4%) in CCSD(T). On the 3 that burn ligands, the mean absolute error was 1.68 eV (2.7% of the mean size) in ωB97M-V, 1.68 (2.7%) in ωB97M(2) and 0.32 (2.1%) in CCSD(T) (on the 1 that gave a value). No scored case had Rh or Ir.", "enthalpy_at_25_°C_eV": {"CCSD(T)": -8.02, "ωB97M-V": -7.54, "ωB97M(2)": -7.12}}}, "doses": [{"dose": "WF6", "sum": "3/4 WSi2(s) + WF6(g) → 7/4 W(s) + 3/2 SiF4(g)", "steps": [{"step": "WF6(g) → WF6*", "rev-vdW-DF2": [-0.97, 0.0, 3.7, 3.6, 3.6], "r²SCAN+rVV10": [-1.44, 0.0, 3.7, 3.6, 3.6], "optB88-vdW": [-1.13, 0.0, 3.7, 3.6, 3.6], "RPBE": [0.0, 3.7, 3.4, 3.3]}, {"step": "WF6* → WF5* + F*", "rev-vdW-DF2": [-1.27, 0.08, 10.7, 10.9, 11.0], "r²SCAN+rVV10": [-1.25, 0.08, 10.7, 10.9, 11.0], "optB88-vdW": [-1.22, 0.11, 10.4, 10.6, 10.8], "RPBE": [-1.07, 0.29, 8.6, 9.1, 9.5], "bonds_at_the_saddle": "W–F 2.27 Å", "log10_prefactor": 11.6}, {"step": "WF5* → WF4* + F*", "note": "In DFT further bonds parted beyond its top.", "rev-vdW-DF2": [-0.78, 0.06, 12.2, 12.3, 12.4], "r²SCAN+rVV10": [-0.75, 0.11, 11.7, 11.9, 12.0], "optB88-vdW": [-0.77, 0.06, 12.2, 12.3, 12.4], "RPBE": [-0.89, 0.11, 11.7, 11.9, 12.0], "bonds_at_the_saddle": "W–F 2.63 Å", "log10_prefactor": 12.8}, {"step": "WF4* → WF3* + F*", "note": "Its lowest proposed path had no saddle. Any further barrier is the height of a pose on that path over the lowest one.", "rev-vdW-DF2": [-1.21, 0.0, 13.0, 13.1, 13.1], "r²SCAN+rVV10": [-1.41, 0.0, 13.0, 13.1, 13.1], "optB88-vdW": [-1.09, 0.0, 13.0, 13.1, 13.1], "RPBE": [-1.09, 0.0, 13.0, 13.1, 13.1], "log10_prefactor": 13.1}, {"step": "WF3* → WF2* + F*", "note": "In DFT further bonds parted beyond its top.", "rev-vdW-DF2": [-1.34, 0.03, 12.5, 12.5, 12.6], "r²SCAN+rVV10": [-1.37, 0.07, 12.1, 12.2, 12.3], "optB88-vdW": [-1.34, 0.02, 12.6, 12.6, 12.7], "RPBE": [-1.55, 0.0, 12.8, 12.8, 12.8], "bonds_at_the_saddle": "W–F 2.59 Å", "log10_prefactor": 12.8}, {"step": "WF2* → WF* + F*", "rev-vdW-DF2": [-1.3, 0.04, 11.9, 12.0, 12.0], "r²SCAN+rVV10": [-1.45, 0.03, 11.9, 12.0, 12.0], "optB88-vdW": [-1.3, 0.04, 11.8, 11.9, 12.0], "RPBE": [-1.38, 0.05, 11.8, 11.9, 11.9], "bonds_at_the_saddle": "W–F 2.00 Å", "log10_prefactor": 12.3}, {"step": "WF* → W* + F*", "rev-vdW-DF2": [0.49, 1.04, 1.4, 3.3, 4.7], "r²SCAN+rVV10": [0.5, 1.09, 0.9, 2.9, 4.3], "optB88-vdW": [0.48, 1.05, 1.3, 3.3, 4.6], "RPBE": [0.56, 1.16, 0.1, 2.3, 3.8], "bonds_at_the_saddle": "W–F 2.10 Å", "log10_prefactor": 12.5}, {"step": "W* → W(s)", "reaction_energy_eV": {"rev-vdW-DF2": -1.45, "r²SCAN+rVV10": -1.53, "optB88-vdW": -1.44, "RPBE": -1.31}}, {"step": "5/7 WSi2(s) → 1/7 W5Si3(s) + Si*", "times": "21/20", "reaction_energy_eV": {"rev-vdW-DF2": 0.55, "r²SCAN+rVV10": 0.64, "RPBE": 0.54}}, {"step": "1/3 W5Si3(s) → 5/3 W(s) + Si*", "times": "9/20", "reaction_energy_eV": {"rev-vdW-DF2": 0.44, "r²SCAN+rVV10": 0.57, "optB88-vdW": 0.39, "RPBE": 0.45}}, {"step": "Si* + F* → SiF*", "times": "3/2", "rev-vdW-DF2": [0.64, 1.33, -1.2, 1.3, 3.0], "r²SCAN+rVV10": [0.6, 1.56, -3.6, -0.7, 1.3], "optB88-vdW": [0.65, 1.32, -1.2, 1.3, 3.0], "RPBE": [0.67, 1.4, -2.0, 0.6, 2.4], "bonds_at_the_saddle": "F–Si 1.79 Å", "log10_prefactor": 12.9}, {"step": "SiF* + F* → SiF2*", "times": "3/2", "rev-vdW-DF2": [0.1, 0.81, 3.7, 5.2, 6.3], "r²SCAN+rVV10": [0.14, 0.86, 3.1, 4.7, 5.8], "optB88-vdW": [0.0, 0.8, 3.8, 5.3, 6.3], "RPBE": [0.16, 0.96, 2.0, 3.8, 5.1], "bonds_at_the_saddle": "Si–F 1.72 Å", "log10_prefactor": 12.3}, {"step": "SiF2* + F* → SiF3*", "times": "3/2", "rev-vdW-DF2": [0.06, 0.45, 7.5, 8.4, 9.0], "r²SCAN+rVV10": [0.14, 0.52, 6.7, 7.7, 8.4], "optB88-vdW": [0.01, 0.47, 7.3, 8.2, 8.8], "RPBE": [-0.12, 0.56, 6.4, 7.4, 8.1], "bonds_at_the_saddle": "Si–F 1.70 Å", "log10_prefactor": 12.3}, {"step": "SiF3* + F* → SiF4*", "times": "3/2", "note": "Its top is the highest of several saddles.", "rev-vdW-DF2": [1.05, -8.7, -5.1, -2.6], "r²SCAN+rVV10": [1.12, -10.2, -6.3, -3.6], "optB88-vdW": [1.05, -8.7, -5.1, -2.6], "RPBE": [1.0, 2.32, -12.6, -8.4, -5.4], "bonds_at_the_saddle": "Si–F 1.84 Å", "log10_prefactor": 12.0}, {"step": "SiF4* → SiF4(g)", "times": "3/2", "rev-vdW-DF2": [0.21, 0.21, 13.0, 13.1, 13.1], "r²SCAN+rVV10": [12.5, 12.8, 13.0], "optB88-vdW": [0.29, 0.29, 12.3, 12.6, 12.8], "RPBE": [-0.08, 0.0, 13.0, 13.1, 13.1], "log10_prefactor": 15.0}]}, {"dose": "SiH4", "sum": "7/4 W(s) + 7/2 SiH4(g) → 7/4 WSi2(s) + 7 H2(g)", "steps": [{"step": "SiH4(g) → SiH4*", "times": "7/2", "rev-vdW-DF2": [-0.23, 0.0, 5.2, 5.1, 5.1], "r²SCAN+rVV10": [-0.23, 0.0, 5.2, 5.1, 5.1], "optB88-vdW": [-0.28, 0.0, 5.2, 5.1, 5.1], "RPBE": [0.1, 0.1, 3.1, 3.6, 3.9]}, {"step": "SiH4* → SiH3* + H*", "times": "7/2", "rev-vdW-DF2": [-1.17, 0.45, 6.5, 7.3, 7.8], "r²SCAN+rVV10": [-1.36, 0.38, 7.4, 8.0, 8.4], "optB88-vdW": [-1.15, 0.55, 5.5, 6.4, 7.1], "RPBE": [-1.18, 0.59, 5.0, 6.1, 6.8], "bonds_at_the_saddle": "Si–H 1.80 Å", "log10_prefactor": 11.3}, {"step": "SiH3* → SiH2* + H*", "times": "7/2", "note": "Its lowest proposed path had no saddle. Any further barrier is the height of a pose on that path over the lowest one.", "rev-vdW-DF2": [-0.42, 9.0, 9.4, 9.7], "r²SCAN+rVV10": [-0.56, 0.19, 9.8, 10.0, 10.2], "optB88-vdW": [-0.34, 0.38, 7.6, 8.3, 8.7], "RPBE": [0.48, 6.6, 7.5, 8.0], "log10_prefactor": 11.7}, {"step": "SiH2* → SiH* + H*", "times": "7/2", "rev-vdW-DF2": [-0.21, 0.56, 7.1, 8.1, 8.8], "r²SCAN+rVV10": [-0.27, 0.63, 6.3, 7.4, 8.2], "optB88-vdW": [-0.2, 0.6, 6.6, 7.7, 8.4], "RPBE": [-0.22, 0.63, 6.4, 7.5, 8.2], "bonds_at_the_saddle": "Si–H 2.01 Å", "log10_prefactor": 13.0}, {"step": "SiH* → Si* + H*", "times": "7/2", "rev-vdW-DF2": [-0.42, 0.31, 10.1, 10.7, 11.0], "r²SCAN+rVV10": [-0.38, 0.47, 8.4, 9.3, 9.8], "optB88-vdW": [-0.35, 0.35, 9.7, 10.3, 10.7], "RPBE": [-0.48, 0.28, 10.4, 10.9, 11.2], "bonds_at_the_saddle": "Si–H 2.09 Å", "log10_prefactor": 13.4}, {"step": "1/2 W(s) + Si* → 1/2 WSi2(s)", "times": "7/2", "reaction_energy_eV": {"rev-vdW-DF2": -0.52, "r²SCAN+rVV10": -0.62, "optB88-vdW": -0.48}}, {"step": "2 H* → H2*", "times": "7", "rev-vdW-DF2": [1.08, 1.73, -4.5, -1.4, 0.8], "r²SCAN+rVV10": [1.31, 1.92, -6.5, -3.0, -0.6], "optB88-vdW": [1.08, 1.8, -5.2, -2.0, 0.3], "RPBE": [1.06, 1.8, -5.1, -1.9, 0.3], "bonds_at_the_saddle": "H–H 0.95 Å", "log10_prefactor": 13.8}, {"step": "H2* → H2(g)", "times": "7", "rev-vdW-DF2": [0.06, 0.06, 11.3, 11.2, 11.2], "r²SCAN+rVV10": [0.06, 0.06, 11.4, 11.3, 11.2], "optB88-vdW": [0.08, 0.08, 11.1, 11.1, 11.1], "RPBE": [-0.02, 0.0, 12.2, 12.0, 11.8], "log10_prefactor": 11.8}]}]}, "competing_reactions": {"fastest_steps_of_each_reactant_and_ligand": {"WF6*": [{"step": "WF6* → WF5* + F*", "values": "as above"}, {"step": "WF6* → WF6(g)", "rev-vdW-DF2": [0.97, 0.97, 5.4, 7.1, 8.2], "r²SCAN+rVV10": [1.44, 1.44, 0.4, 3.0, 4.7], "optB88-vdW": [1.13, 1.13, 3.7, 5.7, 7.0], "RPBE": [13.0, 13.1, 13.1], "log10_prefactor": 15.6}, {"step": "WF6* + SiH3* → WF5* + SiH3F*", "note": "Its top isn't a converged saddle, but is held where a learned potential's was.", "rev-vdW-DF2": [-0.06, 5.8, 6.7, 7.4], "r²SCAN+rVV10": [0.14, 0.62, 4.7, 5.8, 6.6], "optB88-vdW": [-0.02, 0.63, 4.6, 5.8, 6.6], "RPBE": [0.17, 0.69, 4.0, 5.2, 6.1], "log10_prefactor": 11.3}], "SiH4*": [{"step": "SiH4* → SiH4(g)", "rev-vdW-DF2": [0.23, 0.23, 11.5, 11.7, 11.8], "r²SCAN+rVV10": [0.23, 0.23, 11.5, 11.7, 11.8], "optB88-vdW": [0.28, 0.28, 11.0, 11.3, 11.5], "RPBE": [-0.1, 0.0, 13.0, 13.1, 13.1], "log10_prefactor": 13.7}, {"step": "SiH4* → SiH3* + H*", "values": "as above"}, {"step": "SiH4* + F* → SiH3* + HF*", "rev-vdW-DF2": [0.91, 1.96, -8.6, -5.1, -2.6], "r²SCAN+rVV10": [0.95, 2.05, -9.5, -5.9, -3.3], "optB88-vdW": [1.0, -9.9, -6.2, -3.6], "RPBE": [0.84, -9.9, -6.2, -3.6], "bonds_at_the_saddle": "Si–H 1.87 Å, H–F 1.26 Å", "log10_prefactor": 12.1}], "H2*": [{"step": "H2* → H2(g)", "values": "as above"}, {"step": "H2* → 2 H*", "rev-vdW-DF2": [-1.08, 0.65, 3.4, 4.4, 5.1], "r²SCAN+rVV10": [-1.31, 0.6, 3.8, 4.8, 5.4], "optB88-vdW": [-1.08, 0.72, 2.7, 3.8, 4.6], "RPBE": [-1.06, 0.73, 2.5, 3.7, 4.5], "bonds_at_the_saddle": "H–H 0.95 Å", "log10_prefactor": 10.1}, {"step": "H2* + F* → HF* + H*", "rev-vdW-DF2": [1.0, 1.69, -8.5, -5.4, -3.3], "r²SCAN+rVV10": [1.0, 1.73, -8.9, -5.8, -3.6], "optB88-vdW": [1.06, 1.78, -9.3, -6.2, -3.9], "RPBE": [0.96, 1.82, -9.8, -6.5, -4.2], "bonds_at_the_saddle": "H–H 0.98 Å, H–F 1.24 Å", "log10_prefactor": 9.5}]}, "the_precursor_alone": {"about": "One dose and purge of the precursor on the clean face at 400 °C, in rev-vdW-DF2's simulation.", "gases_given_off_less_taken_up_per_nm2": {"WF6(g)": -7.7, "SiF4(g)": 5.5, "SiF2(g)": 4.5, "WF5(g)": 0.24}, "left_on_each_nm2": {"F*": 14}, "one_of_its_routes": "WF6(g) → W(s) + 6 F*", "steps": [{"step": "WF6(g) → WF6*", "values": "as above"}, {"step": "WF6* → WF5* + F*", "values": "as above"}, {"step": "WF5* → WF4* + F*", "values": "as above"}, {"step": "WF4* → WF3* + F*", "values": "as above"}, {"step": "WF3* → WF2* + F*", "values": "as above"}, {"step": "WF2* → WF* + F*", "values": "as above"}, {"step": "WF* → W* + F*", "values": "as above"}, {"step": "W* → W(s)", "values": "as above"}]}, "by_thermodynamics": {"about": "Each reactant's most favourable overall reaction by itself or with the film, whatever its rate, among the calculated solids and this network's gases, by rev-vdW-DF2's free energy at 300 °C.", "WF6": {"reaction": "3/4 WSi2(s) + WF6(g) → 7/4 W(s) + 3/2 SiF4(g)", "electronic energy, and free energy at 200, 300 and 400 °C with each gas at 1 bar, in eV": {"rev-vdW-DF2": [-3.95, -4.28, -4.35, -4.42], "r²SCAN+rVV10": [-4.36, -4.69, -4.76, -4.83], "optB88-vdW": [-4.1, -4.43, -4.5, -4.57], "RPBE": [-3.77, -4.1, -4.17, -4.24]}, "agreement": "The functionals agree on the sign at 300 °C, where they differ by up to 0.59 eV, or 13% of its mean size."}, "SiH4": {"reaction": "SiH4(g) → Si(s) + 2 H2(g)", "electronic energy, and free energy at 200, 300 and 400 °C with each gas at 1 bar, in eV": {"rev-vdW-DF2": [-0.24, -0.74, -0.84, -0.94], "r²SCAN+rVV10": [-0.18, -0.69, -0.78, -0.88], "optB88-vdW": [-0.2, -0.7, -0.8, -0.9], "RPBE": [0.0, -0.6, -0.7]}}, "H2": "none"}, "decomposition_in_the_gas": {"method": "Single points in Gaussian bases in our DFT code, on PBE0-D3(BJ) structures, for the single steps that a search with the learned potential OrbMol-v2 found likeliest. Saddles have transition-state theory's rates, and bonds that break without one a ceiling, from rejoining at every collision. The rates are for 10 Pa of the vapour in 100 Pa of N2, and are forward ones alone, so less is lost where the products rejoin. Surfaces, chains and routes of several steps aren't counted, and can be far faster. Against 5 measured rates of silanes' and aluminium alkyls' eliminations at high pressure, the rates were off by a mean factor of 18.1 in ωB97M-V, 19.8 in PBE0-D3(BJ) and 86.0 in r²SCAN-D4. As free-energy barriers, in ωB97M-V, 8 differences between them of over 0.2 eV (0.68 on average) were 29% off, and 100% had the right sign. So ωB97M-V missed our pass mark (tenfold, with differences under 50% off and 85% right in sign). No transition metal's rate was checked, nor the slowing at low pressure. These rates aren't in the simulation.", "WF6": {"fastest_at_400_°C": "WF6 → WF5 + F", "log10 of a ceiling on the calculated channels' forward rate per second at 200, 300 and 400 °C": {"ωB97M-V": [-33.5, -24.4, -18.0], "PBE0-D3(BJ)": [-33.9, -24.7, -18.2], "r²SCAN-D4": [-38.8, -28.7, -21.6], "ωB97M(2)": [-34.9, -25.5, -18.9], "CCSD(T)": [-35.2, -25.7, -19.1]}}, "SiH4": {"fastest_at_400_°C": "SiH4 → SiH2 + H2", "doubts": ["This molecule is one of the check's. At 837 °C and high pressure, ωB97M-V's rate for single molecules is 7.4 times too slow."], "log10 of the calculated channels' forward rate per second at 200, 300 and 400 °C": {"ωB97M-V": [-13.9, -9.4, -6.3], "PBE0-D3(BJ)": [-14.8, -10.2, -6.9], "r²SCAN-D4": [-15.2, -10.5, -7.2], "ωB97M(2)": [-14.9, -10.2, -7.0], "CCSD(T)": [-14.4, -9.8, -6.7]}}, "H2": {"fastest_at_400_°C": "H2 → 2 H", "log10 of a ceiling on the calculated channels' forward rate per second at 200, 300 and 400 °C": {"ωB97M-V": [-39.8, -31.6, -25.8], "PBE0-D3(BJ)": [-38.0, -30.1, -24.5], "r²SCAN-D4": [-39.4, -31.3, -25.6], "ωB97M(2)": [-39.8, -31.6, -25.8], "CCSD(T)": [-40.2, -31.9, -26.1]}}}}, "simulated_growth": {"about": "Simulated every 25 °C. Growth is the metal's atoms a nm² in the last cycle, and counts from 0.15. It's unlimited, as in chemical vapour deposition, if it's over 30 or if a dose of the precursor by itself still deposits over a quarter as much after 200 to 1,900 s of it, on the shared steps, which lack any traps or routes that this cycle's add. That deposit may then still be changing, by tenfold or more. What one reactant deposits otherwise is named at about that share, and etching is a net loss of the metal. Such rates assume an endless supply of gas. Self-limited growth needn't be saturated, since the cycle may clear the residues that stop a reactant by itself. A window is where growth is self-limited, the metal's share of the deposit is within 9 at.% of the film's, the precursor doesn't go on depositing with its residues, and no foreign solid is named. One is named only if it's favoured at the end of every dose (in unlimited growth, of the precursor's), among the elements and the incomplete set of compounds, nearly all binary, that were calculated. The face also has to hold over one atom a nm² of each of its foreign elements, even if only in whole ligands, so a solid may be favoured within a window too. Of several, the one that gains most for each of its atoms is named, though another may be more stable. Where the cycles swing, and no solid passes that test in all of them, one that passes it in over half of them is named. All four functionals put every checked deposition from a halide, a carbonyl or RuO4 too far uphill, by about half of its enthalpy's mean size, so a lack of growth, or etching, may be false even where they agree.", "doubt": "At 275 °C in rev-vdW-DF2 the cycles don't settle, but swing, and their mean is given. Such swings need the model's uniform layer, and may not be real. In rev-vdW-DF2 at 300 to 400 °C a dose converts or removes nearly all of the main solid in the one layer within reach, so with a deeper reach it might go on. Near or below the simulated amounts of F* and Si*, DFT's layers rebuild the face or react, so their saturation is unsure, and a real face may go on reacting. Whether rev-vdW-DF2 has a window rests on which adsorbates are assumed to crowd each other.", "rev-vdW-DF2": {"outcomes": {"50 to 200 °C": "no growth of WSi2", "225 to 275 °C": "self-limited growth, off the film's composition", "300 °C": "self-limited growth, off the film's composition; a dose converts or removes nearly all of the main solid within reach, so the amounts may depend on that assumed depth", "325 to 650 °C": "self-limited growth; a dose converts or removes nearly all of the main solid within reach, so the amounts may depend on that assumed depth"}, "°C": [100, 150, 200, 250, 300, 350, 400], "W in a cycle": [0, 0.026, 0.061, 0.6, 6.0, 12, 13], "Si in a cycle": [0, -0.041, 0, 0, 8.0, 25, 25], "W from the precursor alone": [0.0092, 0.019, 0.029, 0.0075, 0, 0, -0.0064], "still_changing_in_the_last_cycle": "175 °C", "earlier_cycles_that_did_grow_where_the_last_doesn't,_if_ten_or_more": {"75 °C": 14, "175 °C": 17, "200 °C": 15}, "where_the_layer_swings_from_cycle_to_cycle_so_that_the_last_ones'_mean_is_given": "275 °C", "at_200_°C_where_the_cycles_give_no_growth": {"left_on_each_nm2": {"F*": 14, "SiF3*": 4.9, "H*": 4.6}, "most_limiting_step": "SiF3* + F* → SiF4*, in the dose and purge of SiH4. Made ten times faster both ways, it raises the growth a few cycles later from 0.061 to 0.27, the most of 20 tried that pile up no residue. Over the last 20 of 200 more cycles the mean growth is 0.27 with that haste, and 0.061 without."}}, "r²SCAN+rVV10": {"outcomes": {"50 to 250 °C": "no growth of WSi2", "275 to 325 °C": "self-limited growth, off the film's composition", "375 to 650 °C": "self-limited growth; a dose converts or removes nearly all of the main solid within reach, so the amounts may depend on that assumed depth"}, "°C": [100, 150, 200, 250, 300, 350, 400], "W in a cycle": [0, 0, 0.031, 0.12, 1.1, 6.4, 16], "Si in a cycle": [0, 0, -0.044, 0, 0, 13, 32], "W from the precursor alone": [0.013, 0, 0.0054, 0.021, 0, 0, 0], "still_changing_in_the_last_cycle": "75 °C", "earlier_cycles_that_did_grow_where_the_last_doesn't,_if_ten_or_more": {"100 °C": 12, "225 °C": 19, "250 °C": 12}, "at_250_°C_where_the_cycles_give_no_growth": {"left_on_each_nm2": {"F*": 16, "H*": 5.3, "SiF3*": 4.9}, "most_limiting_step": "SiF3* + F* → SiF4*, in the dose and purge of SiH4. Made ten times faster both ways, it raises the growth a few cycles later from 0.12 to 0.52, the most of 16 tried that pile up no residue. Over the last 20 of 200 more cycles the mean growth is 0.52 with that haste, and 0.12 without."}}, "optB88-vdW": {"outcomes": {"50 to 200 °C": "no growth of WSi2", "225 to 300 °C": "self-limited growth, off the film's composition", "325 °C": "self-limited growth, off the film's composition; a dose converts or removes nearly all of the main solid within reach, so the amounts may depend on that assumed depth", "350 to 650 °C": "self-limited growth; a dose converts or removes nearly all of the main solid within reach, so the amounts may depend on that assumed depth"}, "°C": [100, 150, 200, 250, 300, 350, 400], "W in a cycle": [0, 0.012, 0.028, 0.56, 2.7, 11, 12], "Si in a cycle": [0, -0.018, 0, 0, 22, 23], "W from the precursor alone": [0.013, 0, 0, 0.0078, 0, 0, 0], "still_changing_in_the_last_cycle": "50 to 75 and 175 °C", "earlier_cycles_that_did_grow_where_the_last_doesn't,_if_ten_or_more": {"100 °C": 11, "200 °C": 21}, "at_200_°C_where_the_cycles_give_no_growth": {"left_on_each_nm2": {"F*": 17, "SiF3*": 4.9, "H*": 4.8}, "most_limiting_step": "SiF3* + F* → SiF4*, in the dose and purge of SiH4. Made ten times faster both ways, it raises the growth a few cycles later from 0.028 to 0.15, the most of 21 tried that pile up no residue. Over the last 20 of 200 more cycles the mean growth is 0.16 with that haste, and 0.028 without."}}, "RPBE": {"outcomes": {"50 to 375 °C": "no growth of WSi2", "400 to 575 °C": "self-limited growth, off the film's composition", "600 °C": "self-limited growth, off the film's composition; a dose converts or removes nearly all of the main solid within reach, so the amounts may depend on that assumed depth", "625 to 650 °C": "self-limited growth; a dose converts or removes nearly all of the main solid within reach, so the amounts may depend on that assumed depth"}, "°C": [100, 150, 200, 250, 300, 350, 400], "W in a cycle": [0, 0, 0, 0.017, 0.053, 0.037, 0.15], "Si in a cycle": [0, 0, -0.012, -0.05, -0.13, 0, 0], "W from the precursor alone": [0, 0, 0, 0.011, 0, 0, 0], "still_changing_in_the_last_cycle": "300 °C", "earlier_cycles_that_did_grow_where_the_last_doesn't,_if_ten_or_more": {"350 °C": 40, "375 °C": 34}, "at_375_°C_where_the_cycles_give_no_growth": {"left_on_each_nm2": {"F*": 4.4, "H*": 0.73}, "most_limiting_step": "SiH4* → SiH3* + H*, in the dose and purge of SiH4. Its barrier on the bare face is 0.59 eV. Made ten times faster both ways, it raises the growth a few cycles later from 0.081 to 0.24, the most of 17 tried that pile up no residue. Over the last 20 of 200 more cycles the mean growth is 0.36 with that haste, and 0.081 without."}}, "rev-vdW-DF2, if every adsorbate crowds every other": {"50 to 475 °C": "no growth of WSi2", "500 to 650 °C": "etching"}, "rev-vdW-DF2, if a metal atom can join or leave the film with one halogen, as at a kink": {"50 to 200 °C": "no growth of WSi2", "225 to 275 °C": "self-limited growth, off the film's composition", "300 °C": "self-limited growth, off the film's composition; a dose converts or removes nearly all of the main solid within reach, so the amounts may depend on that assumed depth", "325 to 650 °C": "self-limited growth; a dose converts or removes nearly all of the main solid within reach, so the amounts may depend on that assumed depth"}}, "one_simulated_cycle": {"about": "Cycle 11 of rev-vdW-DF2's simulation at 375 °C, on each nm². Only the largest amounts are given.", "doses": [{"dose": "WF6", "gases_given_off_less_taken_up": {"WF6(g)": -12, "SiF2(g)": 11, "SiF4(g)": 10, "SiHF3(g)": 0.3, "WF5(g)": 0.1, "H2(g)": 0.022}, "left_after_its_purge": {"F*": 12, "H*": 0.12}, "change_in_solids": {"W(s)": 17, "WSi2(s)": -5.0}}, {"dose": "SiH4", "gases_given_off_less_taken_up": {"H2(g)": 100, "SiH4(g)": -51, "SiF2(g)": 4.0, "SiHF3(g)": 0.8, "SiF4(g)": 0.16}, "left_after_its_purge": {"Si*": 12, "F*": 1.3, "H*": 0.48}, "change_in_solids": {"WSi2(s)": 17, "W(s)": -17}}, {"dose": "H2", "gases_given_off_less_taken_up": {"SiF2(g)": 0.14}, "left_after_its_purge": {"Si*": 11, "F*": 0.98, "H*": 0.47}, "change_in_solids": {}}]}, "simulated_window_up_to_400_°C": {"rev-vdW-DF2": "325 to 400 °C", "r²SCAN+rVV10": "350 to 400 °C", "optB88-vdW": "350 to 400 °C", "RPBE": "none", "agreement": "The functionals disagree on whether there is one.", "rev-vdW-DF2, if every adsorbate crowds every other": "none", "rev-vdW-DF2, if a metal atom can join or leave the film with one halogen, as at a kink": "325 to 400 °C", "self-limited growth, without the window's other conditions": {"rev-vdW-DF2": "225 to 400 °C", "r²SCAN+rVV10": "275 to 400 °C", "optB88-vdW": "225 to 400 °C", "RPBE": "400 °C"}}}